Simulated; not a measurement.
{"formula": "W2CoPt", "space_group": "I4/mmm", "property": "orbital make-up of the electronic states", "method": {"name": "r²SCAN, with Löwdin's projections of the states", "program": "our DFT code", "known_error": "In our tests on 61 crystals, our DFT code and VASP agreed within 0.05 eV on a centre and 1 point on a share nine times in ten, but another choice of orbitals often changes a share by 10 to 60% of itself, and typically moves a centre by 0.1 eV, or by 0.3 for an early metal's d and 0.7 for a metal's p."}, "notes": ["Our DFT code projects the states on free atoms' orbitals, made orthogonal by Löwdin's method, and our own script averages over energy, so counts and shares are approximate.", "A shell's centre is the mean energy of the middle 80% of its filled states, over all its element's atoms, and its marks are the means around their 10% and 90% points. Its count includes its share of the bonds, so a formally empty shell has one too.", "Energies are from the Fermi level, and states are counted down to −12 eV, or −17 for W 5d. A shell may have gaps between its marks, so its centre is a mean and needn't be a level. Weight in a distant band can pull a mark far out, and the centre too.", "Densities of states are of both spins, and are converged to about 5%, except beside narrow peaks and in dips. Those at the Fermi level are averaged over about 0.1 eV, so beside a steep edge they take in its tail.", "The rest of the states lies in shells that aren't named, such as most elements' outer s, or in no orbital, as between the atoms. Most metals' empty p shells aren't projected on, so their neighbours' counts and shares take in part of that weight.", "These states are calculated without spin–orbit coupling, which would split Pt 5d and W 5d.", "The remaining notes are on the crystal's structure and ground state.", "r²SCAN puts the magnetic metals Cr, Fe and Co too low in energy beside many of their compounds, so one that has been made can seem unstable, most of all where that element is among its competing phases.", "r²SCAN can give a metal moments that are too large, or that the real one lacks, and can choose the wrong order."], "values": {"filled_shells": {"W 5d": {"electrons_per_atom": 5.0, "centre_eV": -3.23, "lower_mark_eV": -6.2, "upper_mark_eV": -0.8}, "Co 3d": {"electrons_per_atom": 7.8, "centre_eV": -2.32, "lower_mark_eV": -4.6, "upper_mark_eV": -1.0}, "Pt 5d": {"electrons_per_atom": 8.8, "centre_eV": -4.71, "lower_mark_eV": -6.3, "upper_mark_eV": -1.9}}, "states_at_the_fermi_level_per_eV_per_atom": 0.58, "mean_states_per_eV_per_atom_in_ranges_from_the_fermi_level": {"−1.5 to 0 eV": 0.86, "−0.3 to 0 eV": 0.48, "0 to 0.3 eV": 0.72, "0 to 1.5 eV": 0.77}, "shares_at_the_fermi_level_percent": {"W 5d": 55, "Co 3d": 21, "Pt 5d": 14, "the rest": 11}, "states_at_the_fermi_level_per_eV_per_atom_of_its_element": {"W 5d": 0.63, "Co 3d": 0.48, "Pt 5d": 0.32}}, "structure": {"cell": {"a": 3.786, "c": 7.968}, "sites": [["W", "4d", 0, 0.5, 0.25], ["Co", "2a", 0, 0, 0], ["Pt", "2b", 0, 0, 0.5]], "relaxed_in": "r²SCAN", "starting_structure": "a calculated one from the Alexandria database"}, "ground_state": {"method": "r²SCAN", "program": "our DFT code", "energy_above_hull_meV_per_atom": 104, "magnetic_order": "antiferromagnetic"}, "notes_on_the_results": {"notes": ["Within 1.5 eV of the Fermi level the density of states, per eV and atom and averaged over about 0.1 eV, is highest (1.57) at −1.35 eV. Within 1.5 eV of the Fermi level it is lowest (0.46) at −0.15 eV."]}, "run_times": {"this_property": ["Our DFT code, r²SCAN single point with density of states (8 atoms, 405 k-points, 2,601-point k-mesh for the density of states, spin-polarised): 17 s on 16 vCPUs (AMD EPYC)."]}}